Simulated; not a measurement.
{"formula": "CuO", "space_group": "I4/m", "property": "effective masses", "method": {"name": "r²SCAN without spin–orbit coupling or phonons, as the bare bands' conductivity masses, averaged over each edge's carriers at 300 K", "program": "The DFT code and BoltzTraP2 26.3.1", "known_error": "We have no test on magnets, whose masses depend strongly on the functional."}, "notes": ["A carrier's mass is the harmonic mean over directions.", "The distance to the next band is the least at one k-point, among the states within 0.1 eV of the edge.", "The masses are averaged over magnetic domains.", "The moments are held in their order, which a real crystal may have lost at 300 K. Another order, even of nearly the same energy, can halve or double a heavy mass.", "The remaining notes are on the crystal's structure and ground state.", "r²SCAN binds monovalent Cu in oxides too weakly against divalent Cu and the metal, by about 0.1 eV for each Cu atom in our test against measurement. So it makes Cu₂O unstable against CuO and Cu, though the real one is stable.", "r²SCAN can choose the wrong magnetic order, or give one to a crystal that really has none."], "caution": "Some of these results are doubtful; see the notes after them.", "values": {"electron_mass_mₑ": 1.2, "electron_masses_by_direction_mₑ": {"in the ab plane": 1.4, "along c": 0.99}, "electron_density_of_states_mass_mₑ": 1.9, "effective_density_of_conduction_states_at_300_K_per_cm3": 6.6e+19, "distance_to_the_next_conduction_band_of_its_spin_eV": 0.68, "hole_mass_mₑ": 1.8, "hole_masses_by_direction_mₑ": {"in the ab plane": 3.5, "along c": 0.88}, "hole_density_of_states_mass_mₑ": 3.8, "effective_density_of_valence_states_at_300_K_per_cm3": 1.9e+20, "distance_to_the_next_valence_band_of_its_spin_eV": 0.15}, "measured": ["Measured on CuO (monoclinic, C2/c): hole mass 0.5 m_e (polycrystal, 4.2 K, polaron mass, photoexcited holes, 35 GHz, cyclotron resonance)."], "structure": {"cell": {"a": 6.839, "c": 3.862}, "sites": [["Cu", "8h", 0.0994, 0.2873, 0], ["O", "8h", 0.1755, 0.6402, 0]], "relaxed_in": "r²SCAN", "starting_structure": "a calculated one from the Alexandria database"}, "ground_state": {"method": "r²SCAN", "program": "dft", "energy_above_hull_meV_per_atom": 86, "magnetic_order": "antiferromagnetic"}, "notes_on_the_results": {"notes": ["The gap of these bands, 0.41 eV, is well under HSE06's, 2.76, but HSE06 can overstate the gaps of such compounds, so either may be the nearer.", "The magnetic cell is twice as large as the crystal's primitive cell. That folds the bands, so the next band can be the same one, brought from another wavevector.", "The remaining notes are on the crystal's structure and ground state.", "The crystal lies 86 meV per atom above another structure of this formula, one from the Materials Project in space group C2/c. That structure was calculated in its measured magnetic order, which our search of orders doesn't reach.", "A non-collinear magnetic order, of which none was calculated, is likely to be lower.", "In its magnetic order, a distortion strains the crystal by up to 0.3% and shifts atoms by up to 0.02 Å, which is averaged out in the structure that is given.", "Without a U, the gap in r²SCAN of a compound with moments on an open d shell can be several times too narrow."]}, "run_times": {"this_property": ["r²SCAN single point with band energies, 5 runs (16 atoms, 245 k-points, spin-polarised): from 26 s (bands at 263 k-points) to 41 s (bands at 320 k-points) on 16 vCPUs (AMD EPYC), summing to 2.7 min.", "BoltzTraP2, band interpolation and Boltzmann transport (16 atoms, 8 bands, 688 irreducible k-points): 15 s on 4 vCPUs (Intel Xeon).", "Together these used 45 vCPU-minutes."]}}